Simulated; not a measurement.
{"material": "A free film of polar orthorhombic (Pca2₁) Hf0.5Zr0.5O2 with (001) faces, 6 layers of cations thick, at its crystal's own lattice, bare", "series": ["A free film of a compound in the phase polar orthorhombic (Pca2₁) with (001) faces, 6 layers of cations thick, at its crystal's own lattice, bare. What changes is the compound.", "A free film of Hf0.5Zr0.5O2, about 1.5 nm thick, at its crystal's own lattice, bare. What changes is the phase and its face.", "A free film of Hf0.5Zr0.5O2 with faces that come from the fluorite cube's {100}, 6 layers of cations thick, at its crystal's own lattice, bare. What changes is the phase and its face.", "A free film of polar orthorhombic (Pca2₁) Hf0.5Zr0.5O2 with (001) faces, at its crystal's own lattice, bare. What changes is the thickness.", "A free film of polar orthorhombic (Pca2₁) Hf0.5Zr0.5O2 with (001) faces, 6 layers of cations thick, bare. What changes is the strain.", "A free film of polar orthorhombic (Pca2₁) Hf0.5Zr0.5O2 with (001) faces, 6 layers of cations thick, at its crystal's own lattice. What changes is what cancels the polarisation's bound charge.", "A free film of polar orthorhombic (Pca2₁) Hf0.5Zr0.5O2 with (001) faces, 6 layers of cations thick, at its crystal's own lattice, with both faces ended alike. What changes is the ending."], "method": "Plane-wave PAW DFT in VASP 6.6.1, with static nuclei and a 600 eV cutoff, on a neutral periodic film of Zr6Hf6O24 with 14 Å of vacuum and a dipole correction. It was cut from the crystal's r²SCAN+rVV10 structure (indexed on a cell of 5.249, 5.038 and 5.061 Å at 90.0°, 90.0° and 90.0°), with a face of 5.038 × 5.249 Å at 90.0°. Hf and Zr fill alternate planes, which cross the film. Energies are on a 2×2 k-mesh that is shifted off Γ. Levels are on a 2×2 one with Γ, which can miss a band's edge, and so are HSE06's energies, as differences from r²SCAN+rVV10's. One-shot HSE06 is HSE06's energy and levels on r²SCAN+rVV10's orbitals, without self-consistency. There is no vibrational energy, substrate or electrode. The learned potential PET-MAD, with an electrostatic term of ours, relaxed 335 arrangements of a face on 1 cut between the layers of cations, with the inside held, and then 51 whole films. It also relaxed 9 starts made from the forms that like films take at another thickness or strain, in a smaller cell or in a like compound, or from its own with Hf and Zr exchanged. This film comes from such a start. With steps from PET-MAD, r²SCAN+rVV10 relaxed 6 structures, and this is the lowest. The others ended +0.21, +0.44, +1.12, +1.12 and +1.12 eV from it. One that only DFT keeps may have little or no barrier against leaving its phase. No larger cell was searched, and no other phase unless this film or a like one fell into it. Every atom was free, with no symmetry. The other functionals' values are single points on that structure and on its crystal's. By our own marks, a film keeps its phase if at most a twentieth of its middle layers' bonds break, as few are new, and as vectors they lie within 0.35 Å of the crystal's on average. A bond that moves by over 1.2 Å counts as broken.", "known_errors": ["r²SCAN+rVV10's bare surface energies, as means over Wulff shapes, against 17 measured on oxides, nearly all by calorimetry on powders: 28% off on average (our mark is 25%), and 7 are too large in size; the changes between them are 79% off (mark 50%), and 37 of 49 go the right way. This missed our marks. The measurements disagree too: monoclinic ZrO2 has 3.45 J/m² by its heat of solution (Radha et al., 2009), and 1.93 by that of adsorbing water (Drazin and Castro, 2015).", "r²SCAN+rVV10's shifts of the outer atoms, against 18 from diffraction on TiO2, Al2O3, MgO and ZnO: 64% off on average (our mark is 40%), and 12 are too large in size; 16 of 18 have the right sign. This missed our marks.", "The crystals' ionisation energies in HSE06, one-shot or self-consistent, against 9 from photoemission on oxides and GaN: 7% off on average (our mark is 10%), and 3 are too large in size; the changes between them are 71% off (mark 50%), and 24 of 27 go the right way. This missed our marks.", "A search with twice the effort, from another seed, found a lower form, by over 0.02 J/m², in 0 of 40 bare films that keep their phase. The largest gain was 0.00 J/m², or 0% of their mean surface energy.", "The records give the forms so found, but a film with no such start may have missed as much.", "In PBEsol, Quantum ESPRESSO's energies for each area differ from VASP's by 1.1% on average, in 82 of our bare films.", "On average over the 306 of our bare Hf0.5Zr0.5O2 films that had both, one-shot HSE06 differs from self-consistent HSE06 by 0.2% in the energy for each area, +0.05 eV (+0.6%) in the ionisation energy and +0.13 eV (+2.4%) in the gap."], "doubts": ["Some of these results are doubtful; see the notes after them."], "thickness_at_the_crystal's_density_nm": 1.52, "r²SCAN+rVV10_phase": "Of the 42 bonds that its middle has as cut, it has broken 6, and it has made 3 new. As vectors they lie 0.56 Å from the crystal's. The coordination there is 6.6. So it has left its phase, as it was cut. Of the compound's crystals that we calculated, each turned and strained to fit, the nearest to its middle is monoclinic (P2₁/c), with the atoms a root-mean-square 0.08 Å off, and the next is non-polar orthorhombic (Pbcn), at 0.38 Å.", "energies": {"about": "The film's energy over that of its crystal, for the area of its two faces, so it's their mean.", "excess_energy_J_per_m2": {"r²SCAN+rVV10": 1.779, "r²SCAN": 1.473, "PBEsol": 1.415, "LDA": 1.731, "one-shot HSE06": 1.312, "HSE06": 1.309, "spread_as_percent_of_the_main_value": 26}, "the_compound's_usual_phase": "monoclinic (P2₁/c)", "the_film's_energy_over_that_phase's_crystal_meV_per_cation": {"r²SCAN+rVV10": 528.8, "r²SCAN": 460.6, "PBEsol": 444.9, "LDA": 520.1, "one-shot HSE06": 427.6, "HSE06": 427.2}, "its_own_crystal's_part_of_that_meV_per_cation": {"r²SCAN+rVV10": 39.3, "r²SCAN": 55.3, "PBEsol": 55.8, "LDA": 43.9, "one-shot HSE06": 66.7, "HSE06": 67.1}}, "r²SCAN+rVV10_stress": {"about": "The film's stress beyond its crystal's, as the mean of its two faces. It's positive where a face would shrink, and x is along the cell's first axis.", "excess_stress_N_per_m": {"xx": 0.96, "yy": 4.57, "xy": 5.54}}, "r²SCAN+rVV10_polarisation": {"the_crystal's_bound_charge_by_formal_charges": "0.91 e on each face of the cell (55 μC/cm²), positive on the bottom"}, "levels_eV": {"the_top's_vacuum_over_the_bottom's": {"r²SCAN+rVV10": 0.0, "r²SCAN": 0.0, "PBEsol": 0.0, "LDA": 0.0, "HSE06": 0.0}, "about_the_edges": "Against the vacuum beside each face. The film's own edges are its last filled and first empty levels, wherever in the film they lie.", "the_film's_own_edges": {"r²SCAN+rVV10": {"top": {"ionisation_energy": 7.33, "electron_affinity": 3.22}, "bottom": {"ionisation_energy": 7.33, "electron_affinity": 3.22}, "gap": 4.11}, "one-shot HSE06": {"top": {"ionisation_energy": 8.09, "electron_affinity": 2.76}, "bottom": {"ionisation_energy": 8.1, "electron_affinity": 2.76}, "gap": 5.33}, "HSE06": {"top": {"ionisation_energy": 8.04, "electron_affinity": 2.83}, "bottom": {"ionisation_energy": 8.04, "electron_affinity": 2.83}, "gap": 5.21}}}, "r²SCAN+rVV10_structure": {"about": "Coordinations are Hoppe's effective ones, with their weighted bond lengths. An anion's charge is Bader's, with its hydrogens'. A face's anions are those down to 1.2 Å under its outer layer of cations.", "space_group_within_0.05_A": "P-1", "its_cut_leaves_two_like_faces": false, "the_crystal": {"coordination": 6.8, "bond_A": 2.139, "bader_charge_e": 2.67, "anions": ["4 O on 3 cations at 2.11 Å, -1.33 e", "4 O on 4 cations at 2.18 Å, -1.34 e"]}, "layers_of_cations_from_the_top": {"coordination": [4.9, 6.4, 6.6, 6.6, 6.4, 4.9], "bond_A": [2.062, 2.122, 2.128, 2.128, 2.122, 2.062], "bader_charge_e": [2.6, 2.66, 2.66, 2.66, 2.66, 2.6]}, "spacings_between_them_A": [2.638, 2.64, 2.62, 2.64, 2.638], "their_changes_from_the_crystal's_percent": [4.3, 4.3, 3.5, 4.3, 4.3], "each_face's_anions_and_any_foreign_ones_inside": {"top": ["2 O on 2 cations at 2.03 Å, -1.28 e", "1 O on 3 cations at 2.05 Å, -1.27 e", "1 O on 4 cations at 2.24 Å, -1.37 e"], "bottom": ["2 O on 2 cations at 2.03 Å, -1.28 e", "1 O on 3 cations at 2.05 Å, -1.27 e", "1 O on 4 cations at 2.24 Å, -1.37 e"]}, "cell_A": [[5.038, 0.0, 0.0], [-0.002, 5.249, 0.0], [0.0, 0.0, 29.3]], "fractional_positions": {"O": "0.7042 0.7955 0.7604; 0.1467 0.3058 0.7477; 0.2251 0.8000 0.7037; 0.6136 0.2448 0.6895; 0.6934 0.7331 0.6727; 0.0696 0.1681 0.6536; 0.1699 0.6734 0.6159; 0.5309 0.2412 0.5957; 0.6263 0.7621 0.5846; 0.9840 0.3299 0.5623; 0.0916 0.8328 0.5270; 0.4506 0.2554 0.5049; 0.5483 0.7454 0.4951; 0.9073 0.1680 0.4730; 0.0149 0.6708 0.4377; 0.3726 0.2386 0.4154; 0.4680 0.7596 0.4043; 0.8289 0.3273 0.3841; 0.9293 0.8326 0.3464; 0.3056 0.2677 0.3273; 0.3854 0.7561 0.3105; 0.7739 0.2009 0.2963; 0.8523 0.6951 0.2523; 0.2949 0.2054 0.2396", "Zr": "0.4639 0.5457 0.7298; 0.8418 0.4532 0.6285; 0.3209 0.5449 0.5515; 0.6779 0.4559 0.4485; 0.1570 0.5475 0.3715; 0.5352 0.4552 0.2702", "Hf": "0.9241 0.0315 0.7199; 0.4039 0.9542 0.6411; 0.7553 0.0421 0.5379; 0.2435 0.9586 0.4621; 0.5950 0.0466 0.3589; 0.0750 0.9694 0.2801"}}, "notes_on_the_results": {"doubts": ["This film has left the phase that it was cut from, so its values are those of the lowest form that was found, and its energy for each area isn't that phase's surface energy. "]}, "run_times": ["a crystal's r²SCAN+rVV10 relaxation in VASP, with steps from PET-MAD, 6 runs (12 to 24 atoms): 219 to 776 s each on 16 vCPUs (AMD EPYC, Intel Xeon).", "a search of the faces with the learned potential PET-MAD, 2 runs (36 atoms): 232 to 459 s each on 16 vCPUs (AMD EPYC).", "a film's r²SCAN+rVV10 relaxation in VASP, with steps from PET-MAD, 10 runs (36 atoms): 726 to 4,136 s each on 16 vCPUs (AMD EPYC, Intel Xeon).", "relaxations with the learned potential PET-MAD, 2 runs (36 atoms): 76 to 91 s each on 8 vCPUs (AMD EPYC).", "a film's single points in VASP, in r²SCAN+rVV10, r²SCAN, PBEsol and the LDA, with Bader's charges by critic2 (36 atoms): 469 s on 16 vCPUs (Intel Xeon).", "a film's one-shot HSE06 single point in VASP, after one in r²SCAN+rVV10 (36 atoms): 390 s on 16 vCPUs (Intel Xeon).", "a film's HSE06 single point in VASP, after one in r²SCAN+rVV10 (36 atoms): 2,094 s on 32 vCPUs (AMD EPYC).", "a crystal's single points in VASP, in r²SCAN+rVV10, r²SCAN, PBEsol and the LDA, with Bader's charges by critic2 (12 atoms): 192 s on 8 vCPUs (AMD EPYC).", "a crystal's one-shot HSE06 single point in VASP, after one in r²SCAN+rVV10, 3 runs (12 atoms): 125 to 210 s each on 8 vCPUs (AMD EPYC).", "a crystal's HSE06 single point in VASP, after one in r²SCAN+rVV10 (12 atoms): 576 s on 16 vCPUs (Intel Xeon).", "a crystal's single points in VASP, in r²SCAN+rVV10, r²SCAN, PBEsol and the LDA, with Bader's charges by critic2, 2 runs (12 atoms): 215 to 322 s each on 16 vCPUs (AMD EPYC).", "a crystal's HSE06 single point in VASP, after one in r²SCAN+rVV10, 2 runs (12 atoms): 929 to 1,308 s each on 32 vCPUs (AMD EPYC)."]}